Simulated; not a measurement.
{"layers_of": "CH3C", "formula": "C2H3", "series": "Only the coverage changes.", "face": "IrAl(110)", "about": "Part of a network of reactions for the thermal atomic layer deposition of IrAl on itself. The slab was cut from the crystal at rev-vdW-DF2's lattice (a = 3.006 Å), and is 6.5 Å thick, with its lowest 50% of atoms held and Al and Ir outermost. In rev-vdW-DF2 it had the lowest surface energy, by only 1 to 3%, of 8 endings of 5 low-index faces that aren't polar, each in its smallest cell, at chemical potentials midway between those of the film's equilibria with its two neighbouring solids. In rev-vdW-DF2's tests of this slab with Cl, CO and an adatom, a finer k-mesh than the energies' moved an energy of adsorption by up to 0.04 eV (2.2%), a wider cell (where the site was the same) by 0.02 eV (1.0%), and more held layers by 0.08 eV (4.1%), where the percentages are of those energies' mean size.", "method": "Plane-wave PAW DFT in our DFT code. rev-vdW-DF2 made the structures and vibrations, from starts that learned potentials proposed, and r²SCAN+rVV10, optB88-vdW and RPBE are single points on those structures. optB88-vdW is close kin to rev-vdW-DF2, so their agreement shows little. RPBE has no dispersion, so it binds large fragments too weakly, to the slab and to each other. A star marks what is adsorbed. Energies are electronic, with no zero-point energy unless they say so. PET-MAD ran with D3 dispersion. The slab is Al32Ir32, with its lowest 32 atoms held, in a cell of 1.02 nm² by 22.5 Å, with a dipole correction. Its k-mesh is 2×2 shifted for structures and 3×3 for energies, which are extrapolated from a Gaussian smearing of 0.2 eV. Each energy had a search for lower electronic states. rev-vdW-DF2's also tested for a magnet, and the other methods have spin only where it found one. Each layer is the lowest that was found with every copy whole and touching the slab, and with no atom of the slab over about 1.8 Å from its site. It has to repeat with the cell, so an order that doesn't fit is missed. Copies may not come within bonding distance, of about 1.25 single bonds, except by metal, Si or B atoms, or as bare P. Nothing here tests a layer against breaking up, or against a compound of the film.", "known_errors": ["Against 9 binding energies of H, O and small molecules on Ru, Rh and Ir, derived from measurements, the mean absolute error was 0.33 eV (29% of the mean size) in rev-vdW-DF2, 0.49 (43%) in r²SCAN+rVV10, 0.33 (29%) in optB88-vdW and 0.29 (25%) in RPBE. In rev-vdW-DF2, all of them were too strong. RPBE's error is mostly that of NH₃ and two alkanes, which it binds too weakly or not at all. In rev-vdW-DF2, 7 differences between them of over 0.2 eV (0.61 on average) were 25% off, and 100% had the right sign. So rev-vdW-DF2 missed our pass mark (0.2 eV and 25%, with differences under 50% off and 85% right in sign). Trends between faces are barely tested. No measured case had a halogen, a precursor or a large ligand, or was on Mo or a compound.", "Against the 7 densest layers seen in vacuum on Ru and Rh, the mean absolute error was 0.10 of a layer (17% of the mean size) in rev-vdW-DF2, 0.14 (23%) in r²SCAN+rVV10, 0.10 (17%) in optB88-vdW and 0.08 (14%) in RPBE. Ours end where one more molecule binds by under 30 kT, partly at assumed temperatures, and Cl's and Br's were 56% and 31% too dense in rev-vdW-DF2, though slow sticking may limit the measured ones. Against 2 measured falls of binding with coverage on Ru, the mean absolute error was 0.18 eV (41% of the mean size) in rev-vdW-DF2, 0.15 (34%) in r²SCAN+rVV10, 0.18 (40%) in optB88-vdW and 0.07 (16%) in RPBE. So rev-vdW-DF2 met our pass mark (20% in the layers, and 0.2 eV and 50% in the falls). No measured case was of a large ligand, or on Mo or a compound.", "For 42 random fragments and faces, a search twice as long from another seed differed by 0.010 eV a copy on average over 216 counts (4% of their mean change with coverage), and 0.24 at worst, where no atom of the slab had moved by over 0.8 Å. Where one had, it was 0.037 eV a copy on average over 69 counts (11% of their mean change with coverage), and 0.23 at worst.", "In 54 random cases with no spin in the narrower cells, VASP's r²SCAN+rVV10 gave the changes in a copy's mean energy with coverage within 0.011 eV of this program's on average (2.4% of their mean size), and 0.05 eV at worst."], "search": "At each count the learned potential PET-MAD began 64 to 96 relaxations, of ordered and random arrangements and of changes to the lowest. Another learned potential also ranked the lowest, with short anneals. DFT relaxed up to 4 of each count, and a lower one may exist.", "reaction": "2 CH4(g) → CH3C* + 2.5 H2(g)", "how_to_read": "A further copy's energy is the mean for those added since the row before. Structures have z from the clean slab's highest atom, and leave out H. Distances between copies leave out H. Only the last listed copy vibrates, with everything else still, and it needn't be a typical one.", "clean_face_in_rev-vdW-DF2": {"sides_Å": [[10.41, 0.0], [-3.47, 9.82]], "repeats_of_its_smallest_cell": 8, "work_function_eV": 5.22, "highest_atoms_Å": "Al 6.94 6.14 -2.25; Al 1.74 6.14 -2.25; Al 5.21 3.68 -2.25; Al 8.68 1.23 -2.25; Al 0.00 3.68 -2.25; Al 3.47 1.23 -2.25; Al 3.47 8.59 -2.25; Al -1.74 8.59 -2.25; Ir 4.34 6.14 -2.33; Ir -0.87 6.14 -2.33; Ir 2.60 3.68 -2.33; Ir 6.08 1.23 -2.33; Ir 7.81 3.68 -2.33; Ir 0.87 1.23 -2.33; Ir 0.87 8.59 -2.33; Ir 6.08 8.59 -2.33; Al 5.21 7.36 0.00; Al 0.00 7.36 0.00; Al 3.47 4.91 0.00; Al 6.94 2.45 0.00; Al -1.73 4.91 0.00; Al 1.74 2.45 0.00; Al 5.21 0.00 0.00; Al 0.00 0.00 0.00; Ir 6.08 4.91 -0.25; Ir 0.87 4.91 -0.25; Ir 4.34 2.45 -0.24; Ir 7.81 0.00 -0.24; Ir -0.87 2.45 -0.24; Ir 2.60 0.00 -0.24; Ir 2.60 7.36 -0.25; Ir -2.60 7.36 -0.25"}, "layers": [{"copies": 1, "per_nm²": 1.0, "each_further_copy_eV": {"rev-vdW-DF2": 1.66, "r²SCAN+rVV10": 1.77, "optB88-vdW": 1.74, "RPBE": 2.22, "range": "0.56 eV, 30% of their mean size (0.11 eV without RPBE)", "signs": "agree"}, "in_rev-vdW-DF2": {"copies_by_their_bonds": {"C to 2 Ir": 1}, "bonds_to_the_slab_Å": {"C–Ir": "1.97 to 1.98"}, "mean_bader_charge_e": -0.32, "work_function_eV": 4.68, "largest_move_of_a_slab_atom_Å": 0.18, "the_last_copy's_wavenumbers_cm-1": "45 66 170 269 427 461 909 984 1145 1321 1380 1404 2903 2966 3002", "structure_Å": "C 0.01 3.68 1.29; C -0.01 3.69 2.77"}}, {"copies": 2, "per_nm²": 2.0, "each_further_copy_eV": {"rev-vdW-DF2": 1.83, "r²SCAN+rVV10": 1.92, "optB88-vdW": 1.91, "RPBE": 2.39, "range": "0.56 eV, 28% of their mean size (0.09 eV without RPBE)", "signs": "agree"}, "mean_of_all_copies_eV": {"rev-vdW-DF2": 1.74, "r²SCAN+rVV10": 1.85, "optB88-vdW": 1.83, "RPBE": 2.3}, "in_rev-vdW-DF2": {"copies_by_their_bonds": {"C to 2 Ir": 2}, "bonds_to_the_slab_Å": {"C–Ir": "1.97 to 1.98"}, "to_the_nearest_other_copy_Å": "5.18", "mean_bader_charge_e": -0.34, "work_function_eV": 4.21, "largest_move_of_a_slab_atom_Å": 0.18, "the_last_copy's_wavenumbers_cm-1": "48 57 171 261 428 464 907 987 1148 1318 1382 1405 2904 2963 2997", "structure_Å": "C 5.22 3.67 1.30; C 5.20 3.69 2.78; C 3.46 8.60 1.30; C 3.47 8.59 2.78"}}, {"copies": 3, "per_nm²": 2.9, "each_further_copy_eV": {"rev-vdW-DF2": 2.03, "r²SCAN+rVV10": 2.1, "optB88-vdW": 2.12, "RPBE": 2.59, "range": "0.56 eV, 25% of their mean size (0.09 eV without RPBE)", "signs": "agree"}, "mean_of_all_copies_eV": {"rev-vdW-DF2": 1.84, "r²SCAN+rVV10": 1.93, "optB88-vdW": 1.92, "RPBE": 2.4}, "in_rev-vdW-DF2": {"copies_by_their_bonds": {"C to 2 Ir": 3}, "bonds_to_the_slab_Å": {"C–Ir": "1.97 to 1.98"}, "to_the_nearest_other_copy_Å": "5.16", "mean_bader_charge_e": -0.34, "work_function_eV": 3.82, "largest_move_of_a_slab_atom_Å": 0.2, "the_last_copy's_wavenumbers_cm-1": "46 56 165 266 432 467 908 990 1150 1317 1383 1406 2901 2961 2990", "structure_Å": "C 0.01 3.68 1.33; C -0.02 3.69 2.81; C 5.21 3.68 1.30; C 5.24 3.66 2.78; C 3.48 8.58 1.33; C 3.45 8.60 2.81"}}, {"copies": 5, "per_nm²": 4.9, "each_further_copy_eV": {"rev-vdW-DF2": 2.41, "r²SCAN+rVV10": 2.66, "optB88-vdW": 2.4, "RPBE": 3.32, "range": "0.92 eV, 34% of their mean size (0.26 eV without RPBE)", "signs": "agree"}, "mean_of_all_copies_eV": {"rev-vdW-DF2": 2.07, "r²SCAN+rVV10": 2.22, "optB88-vdW": 2.12, "RPBE": 2.77}, "in_rev-vdW-DF2": {"copies_by_their_bonds": {"C to 2 Ir": 2, "C to 1 Al and 2 Ir": 2, "C to 2 Al and 2 Ir": 1}, "bonds_to_the_slab_Å": {"C–Al": "1.97 to 2.19", "C–Ir": "1.94 to 2.13"}, "to_the_nearest_other_copy_Å": "3.32 to 3.53", "mean_bader_charge_e": -0.65, "work_function_eV": 3.78, "largest_move_of_a_slab_atom_Å": 0.46, "the_last_copy_is_bonded": "C to 2 Al and 2 Ir", "the_last_copy's_wavenumbers_cm-1": "157 186 287 347 375 548 965 1016 1023 1333 1415 1429 2908 2969 2991", "structure_Å": "C -0.04 3.36 1.33; C -0.06 3.16 2.80; C 4.53 4.16 1.11; C 4.72 4.03 2.58; C 3.76 8.74 1.33; C 3.93 8.83 2.80; C -1.13 8.16 1.13; C -1.28 8.27 2.61; C 1.65 6.20 1.01; C 1.61 6.23 2.53"}}, {"copies": 6, "per_nm²": 5.9, "each_further_copy_eV": {"rev-vdW-DF2": 2.59, "r²SCAN+rVV10": 2.7, "optB88-vdW": 2.59, "RPBE": 3.37, "range": "0.78 eV, 28% of their mean size (0.11 eV without RPBE)", "signs": "agree"}, "mean_of_all_copies_eV": {"rev-vdW-DF2": 2.15, "r²SCAN+rVV10": 2.3, "optB88-vdW": 2.19, "RPBE": 2.87}, "in_rev-vdW-DF2": {"copies_by_their_bonds": {"C to 1 Al and 2 Ir": 5, "C to 2 Al and 2 Ir": 1}, "bonds_to_the_slab_Å": {"C–Al": "1.95 to 2.53", "C–Ir": "1.92 to 2.16"}, "to_the_nearest_other_copy_Å": "3.06 to 3.83", "mean_bader_charge_e": -0.66, "work_function_eV": 3.58, "largest_move_of_a_slab_atom_Å": 0.49, "the_last_copy_is_bonded": "C to 1 Al and 2 Ir", "the_last_copy's_wavenumbers_cm-1": "189 230 332 395 428 500 983 984 1114 1333 1417 1422 2881 2935 2945", "structure_Å": "C 0.46 3.57 1.38; C 0.70 3.37 2.84; C 5.35 3.58 1.30; C 5.36 3.57 2.79; C 3.74 8.20 1.38; C 4.00 8.04 2.84; C -2.42 9.07 1.12; C -2.23 8.94 2.60; C 8.62 1.27 0.96; C 8.48 1.36 2.48; C 1.17 6.54 1.25; C 1.10 6.59 2.75"}}, {"copies": 8, "per_nm²": 7.8, "each_further_copy_eV": {"rev-vdW-DF2": 2.55, "r²SCAN+rVV10": 2.73, "optB88-vdW": 2.55, "RPBE": 3.49, "range": "0.94 eV, 33% of their mean size (0.18 eV without RPBE)", "signs": "agree"}, "mean_of_all_copies_eV": {"rev-vdW-DF2": 2.25, "r²SCAN+rVV10": 2.41, "optB88-vdW": 2.28, "RPBE": 3.02}, "in_rev-vdW-DF2": {"copies_by_their_bonds": {"C to 1 Al and 2 Ir": 6, "C to 2 Al and 2 Ir": 2}, "bonds_to_the_slab_Å": {"C–Al": "1.93 to 2.54", "C–Ir": "1.91 to 2.19"}, "to_the_nearest_other_copy_Å": "3.07 to 3.28", "mean_bader_charge_e": -0.69, "work_function_eV": 3.4, "largest_move_of_a_slab_atom_Å": 0.58, "the_last_copy_is_bonded": "C to 1 Al and 2 Ir", "the_last_copy's_wavenumbers_cm-1": "206 251 344 394 410 541 969 998 1120 1327 1418 1430 2897 2947 2983", "structure_Å": "C 0.02 3.43 1.39; C 0.21 3.32 2.86; C 3.98 8.48 1.43; C 4.18 8.33 2.89; C 4.28 0.77 1.20; C 4.26 0.72 2.69; C 4.70 3.80 1.43; C 4.49 3.94 2.89; C -1.76 8.84 1.39; C -1.95 8.94 2.86; C 7.12 5.96 0.96; C 7.22 5.89 2.48; C 1.56 6.31 0.96; C 1.46 6.38 2.48; C 7.87 1.69 1.20; C 7.90 1.73 2.69"}}, {"copies": 9, "per_nm²": 8.8, "each_further_copy_eV": {"rev-vdW-DF2": 3.91, "r²SCAN+rVV10": 4.13, "optB88-vdW": 3.86, "RPBE": 5.41, "range": "1.55 eV, 36% of their mean size (0.27 eV without RPBE)", "signs": "agree"}, "mean_of_all_copies_eV": {"rev-vdW-DF2": 2.44, "r²SCAN+rVV10": 2.6, "optB88-vdW": 2.46, "RPBE": 3.29}, "in_rev-vdW-DF2": {"copies_by_their_bonds": {"C to 1 Al and 2 Ir": 6, "C to 2 Al and 2 Ir": 3}, "bonds_to_the_slab_Å": {"C–Al": "1.92 to 2.48", "C–Ir": "1.93 to 2.45"}, "to_the_nearest_other_copy_Å": "2.98 to 3.30", "mean_bader_charge_e": -0.81, "work_function_eV": 3.61, "largest_move_of_a_slab_atom_Å": 0.5, "the_last_copy_is_bonded": "C to 1 Al and 2 Ir", "the_last_copy's_wavenumbers_cm-1": "216 292 349 375 429 458 944 963 1104 1326 1416 1426 2954 3006 3017", "structure_Å": "C 2.70 9.04 1.16; C 2.63 9.03 2.65; C 6.10 8.59 1.26; C 6.31 8.87 2.71; C 7.73 5.72 1.17; C 7.56 5.69 2.65; C 2.99 1.30 1.37; C 2.78 1.38 2.84; C -0.95 8.14 1.14; C -0.76 8.09 2.62; C 2.23 6.05 1.36; C 2.50 5.93 2.81; C 5.15 3.73 0.96; C 5.10 3.78 2.48; C 0.05 3.64 0.98; C 0.08 3.62 2.49; C 7.86 1.68 1.16; C 7.92 1.79 2.65"}}, {"copies": 10, "per_nm²": 9.8, "each_further_copy_eV": {"rev-vdW-DF2": 3.34, "r²SCAN+rVV10": 3.52, "optB88-vdW": 3.41, "RPBE": 4.67, "range": "1.33 eV, 36% of their mean size (0.18 eV without RPBE)", "signs": "agree"}, "mean_of_all_copies_eV": {"rev-vdW-DF2": 2.53, "r²SCAN+rVV10": 2.69, "optB88-vdW": 2.55, "RPBE": 3.43}, "in_rev-vdW-DF2": {"copies_by_their_bonds": {"C to 1 Al and 2 Ir": 8, "C to 2 Al and 2 Ir": 2}, "bonds_to_the_slab_Å": {"C–Al": "1.92 to 2.12", "C–Ir": "2.05 to 2.23"}, "to_the_nearest_other_copy_Å": "2.81 to 3.14", "mean_bader_charge_e": -0.78, "work_function_eV": 3.6, "largest_move_of_a_slab_atom_Å": 0.44, "the_last_copy_is_bonded": "C to 1 Al and 2 Ir", "the_last_copy's_wavenumbers_cm-1": "250 319 362 389 408 449 931 975 1120 1335 1408 1419 2969 3025 3031", "structure_Å": "C 4.74 4.01 0.94; C 4.42 4.23 2.39; C 6.03 1.16 1.13; C 5.98 1.09 2.62; C 9.15 0.90 0.94; C 9.46 0.67 2.39; C 1.15 6.55 1.25; C 1.22 6.51 2.73; C 7.86 3.75 1.13; C 7.90 3.81 2.62; C 3.96 8.07 1.28; C 3.83 8.02 2.76; C 6.45 6.66 1.28; C 6.59 6.70 2.75; C -1.15 8.17 1.25; C -1.22 8.23 2.73; C 0.66 3.40 1.28; C 0.65 3.54 2.75; C 2.81 1.52 1.28; C 2.81 1.38 2.75"}}, {"copies": 11, "per_nm²": 10.8, "each_further_copy_eV": {"rev-vdW-DF2": 6.51, "r²SCAN+rVV10": 6.68, "optB88-vdW": 6.53, "RPBE": 8.17, "range": "1.66 eV, 24% of their mean size (0.17 eV without RPBE)", "signs": "agree"}, "mean_of_all_copies_eV": {"rev-vdW-DF2": 2.89, "r²SCAN+rVV10": 3.05, "optB88-vdW": 2.91, "RPBE": 3.86}, "in_rev-vdW-DF2": {"copies_by_their_bonds": {"C to 1 Al and 2 Ir": 8, "C to 2 Al and 2 Ir": 3}, "bonds_to_the_slab_Å": {"C–Al": "1.94 to 2.03", "C–Ir": "2.03 to 2.39"}, "to_the_nearest_other_copy_Å": "2.78 to 2.95", "mean_bader_charge_e": -0.84, "work_function_eV": 3.41, "largest_move_of_a_slab_atom_Å": 0.37, "the_last_copy_is_bonded": "C to 1 Al and 2 Ir", "the_last_copy's_wavenumbers_cm-1": "305 353 372 444 471 565 929 955 1119 1314 1428 1454 2941 3021 3054", "structure_Å": "C 9.15 0.86 1.21; C 8.92 0.95 2.68; C 3.00 1.60 1.21; C 3.21 1.50 2.68; C -0.89 6.14 1.13; C -0.80 6.25 2.63; C 7.57 3.55 1.19; C 7.38 3.38 2.67; C 2.10 5.85 0.97; C 2.11 5.91 2.45; C 4.48 4.04 1.14; C 4.37 4.02 2.62; C -2.21 9.04 1.19; C -2.25 9.13 2.67; C 6.57 6.42 0.94; C 6.56 6.35 2.41; C 4.19 8.23 1.14; C 4.32 8.23 2.62; C 1.09 8.71 1.17; C 1.36 8.97 2.62; C 0.47 3.23 1.18; C 0.50 3.11 2.66"}}, {"copies": 12, "per_nm²": 11.7, "each_further_copy_eV": {"rev-vdW-DF2": 5.85, "r²SCAN+rVV10": 6.04, "optB88-vdW": 5.97, "RPBE": 7.22, "range": "1.37 eV, 22% of their mean size (0.19 eV without RPBE)", "signs": "agree"}, "mean_of_all_copies_eV": {"rev-vdW-DF2": 3.14, "r²SCAN+rVV10": 3.3, "optB88-vdW": 3.17, "RPBE": 4.14}, "in_rev-vdW-DF2": {"copies_by_their_bonds": {"C to 1 Al and 2 Ir": 8, "C to 2 Al and 2 Ir": 4}, "bonds_to_the_slab_Å": {"C–Al": "1.93 to 2.02", "C–Ir": "2.04 to 2.36"}, "to_the_nearest_other_copy_Å": "2.83 to 2.98", "mean_bader_charge_e": -0.82, "work_function_eV": 3.14, "largest_move_of_a_slab_atom_Å": 0.38, "the_last_copy_is_bonded": "C to 1 Al and 2 Ir", "the_last_copy's_wavenumbers_cm-1": "364 375 403 435 492 504 920 943 1090 1333 1449 1450 3032 3058 3118", "structure_Å": "C 9.25 0.79 1.19; C 9.40 0.67 2.66; C 3.06 1.49 0.90; C 2.97 1.68 2.37; C -0.86 6.00 1.15; C -0.87 5.92 2.61; C 7.80 3.68 1.18; C 7.79 3.57 2.64; C 2.11 5.90 0.89; C 2.18 5.85 2.37; C 4.62 4.19 1.23; C 4.64 4.20 2.71; C -2.19 8.86 1.25; C -2.06 8.76 2.73; C 6.39 6.56 1.21; C 6.34 6.50 2.69; C 3.98 8.32 1.26; C 3.97 8.40 2.75; C 0.87 8.60 1.06; C 0.86 8.66 2.54; C 6.07 1.34 1.14; C 6.05 1.34 2.62; C 0.55 3.17 1.23; C 0.47 3.18 2.71"}}], "denser_layers": "The search stopped once further copies bound over 3.5 eV more weakly than a lone one on PET-MAD. Beyond 10 in the cell further copies bind over 3.5 eV more weakly than a lone one in rev-vdW-DF2, so those rows are forced packings. A real layer may saturate well before that.", "unevenness": "In rev-vdW-DF2 these counts lie above patches of a thinner and a denser layer: 9 (0.28 eV a cell), 11 (0.33 eV a cell). Either the copies gather into islands, or the cell or the search missed a lower arrangement.", "lower_structures": ["In rev-vdW-DF2, with 11 in the cell, a start in which two copies came within bonding distance ended 2.19 eV a cell lower, so that layer is at best metastable.", "In rev-vdW-DF2, with 12 in the cell, a start in which two copies came within bonding distance ended 2.46 eV a cell lower, so that layer is at best metastable."], "whether_the_methods_agree_on_further_copies": {"margin_eV": 0.05, "on_each_member's_sign": {"agree": 10, "disagree": 0}, "on_each_pair's_order": {"agree": 43, "disagree": 0, "too_close_to_tell": 2}}, "run_times": ["a search for a fragment's layers with the learned potential PET-MAD (124 atoms): 3,529 s on 16 vCPUs (AMD EPYC).", "anneals by molecular dynamics, and relaxations with a learned potential, and not DFT, 10 runs (69 to 124 atoms): 102 to 119 s each on one shared H100.", "relaxations with a learned potential, and not DFT, 10 runs (69 to 124 atoms): 1 to 4 s each on one shared H100.", "rev-vdW-DF2 relaxation of a slab in our DFT code, 38 runs (64 to 124 atoms): 18 to 262 s each on 16 vCPUs (AMD EPYC, Intel Xeon).", "rev-vdW-DF2 single point on a slab in our DFT code, with a search for lower electronic states, 12 runs (64 to 124 atoms): 18 to 375 s each on 16 vCPUs (AMD EPYC, Intel Xeon).", "r²SCAN+rVV10 single point on a slab in our DFT code, with a search for lower electronic states, 11 runs (64 to 124 atoms): 67 to 171 s each on 16 vCPUs (AMD EPYC, Intel Xeon).", "optB88-vdW single point on a slab in our DFT code, with a search for lower electronic states, 11 runs (64 to 124 atoms): 24 to 64 s each on 16 vCPUs (AMD EPYC, Intel Xeon).", "RPBE single point on a slab in our DFT code, with a search for lower electronic states, 11 runs (64 to 124 atoms): 18 to 53 s each on 16 vCPUs (AMD EPYC, Intel Xeon).", "rev-vdW-DF2 force constants of an adsorbate by finite differences in our DFT code, 10 runs (69 to 124 atoms): 329 to 511 s each on 16 vCPUs (AMD EPYC)."]}